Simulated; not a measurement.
{"formula": "Zr4AgAuN2", "space_group": "Amm2", "property": "electric field gradients and quadrupole couplings", "method": {"name": "r²SCAN", "program": "dft", "known_error": "These runs use's own PAW data, which differ from the ground state's."}, "notes": ["The gradients are for atoms at rest. Vzz is the tensor's principal value of largest size. A coupling is the size of eQVzz/h, for the isotope's tabulated quadrupole moment Q (Stone, IAEA, INDC(NDS)-0833, 2021). A site's number counts its element's sites in the structure's order.", "Spin–orbit coupling is left out, which can move the gradients at and beside Au. In our tests it moved some heavy elements' by next to nothing, and Bi's in Bi₂Se₃ by over half."], "caution": "Some of these results are doubtful; see the notes after them.", "values": {"sites": {"Zr1": {"Vzz_1e21_V_per_m2": -0.24, "asymmetry": 0.7, "isotope": "91Zr", "quadrupole_coupling_size_MHz": 1.04, "highest_NQR_line_MHz": 0.29}, "Zr2": {"Vzz_1e21_V_per_m2": -5.05, "asymmetry": 0.78, "isotope": "91Zr", "quadrupole_coupling_size_MHz": 21.5, "highest_NQR_line_MHz": 5.89}, "Zr3": {"Vzz_1e21_V_per_m2": 6.57, "asymmetry": 0.62, "isotope": "91Zr", "quadrupole_coupling_size_MHz": 28.0, "highest_NQR_line_MHz": 7.88}, "Zr4": {"Vzz_1e21_V_per_m2": 1.18, "asymmetry": 0.54, "isotope": "91Zr", "quadrupole_coupling_size_MHz": 5.04, "highest_NQR_line_MHz": 1.44}, "Ag": {"Vzz_1e21_V_per_m2": 10.0, "asymmetry": 0.11}, "Au": {"Vzz_1e21_V_per_m2": 25.9, "asymmetry": 0.09, "Vzz_axis": "along b", "isotope": "197Au", "quadrupole_coupling_size_MHz": 342, "highest_NQR_line_MHz": 171}, "N1": {"Vzz_1e21_V_per_m2": -0.34, "asymmetry": 1.0, "isotope": "14N", "quadrupole_coupling_size_MHz": 0.167, "highest_NQR_line_MHz": 0.167}, "N2": {"Vzz_1e21_V_per_m2": -0.19, "asymmetry": 0.01, "isotope": "14N", "quadrupole_coupling_size_MHz": 0.095, "highest_NQR_line_MHz": 0.071}}}, "structure": {"cell": {"a": 4.579, "b": 3.259, "c": 17.264}, "sites": [["Zr", "2a", 0, 0, 0], ["Zr", "2a", 0, 0, 0.1797], ["Zr", "2b", 0.5, 0, 0.3945], ["Zr", "2b", 0.5, 0, 0.5753], ["Ag", "2a", 0, 0, 0.8321], ["Au", "2b", 0.5, 0, 0.7431], ["N", "2a", 0, 0, 0.59], ["N", "2b", 0.5, 0, 0.9842]], "relaxed_in": "r²SCAN", "starting_structure": "a calculated one from the Open Quantum Materials Database"}, "ground_state": {"method": "r²SCAN", "program": "dft", "energy_above_hull_meV_per_atom": 17, "magnetic_order": "none"}, "notes_on_the_results": {"notes": ["By Löwdin's projections in the DFT code, Au's d orbitals hold 9.57 electrons, and dxy + dx²−y² − (dxz + dyz)/2 − dz² is −0.06, with z along the axis of Vzz. These counts move charge from anions to cations, so they compare only between sites with like neighbours, and to about 0.03 electron. A positive imbalance makes Vzz more positive, but uneven p orbitals, which aren't counted, often outweigh it.", "The gradient at Au is less sure than the known error says. Those of linear gold(I) were 11 to 38% too small, and those of square-planar gold(III) up to 1.9 mm/s off, most of all where the measured one is near zero.", "At Zr1, Zr2, Zr3, Zr4, Ag, N1 and N2, a coarser mesh of k-points may change the gradient by up to a quarter, or by 0.04 × 10²¹ V/m² where it is small.", "Where the asymmetry is near 1, Vzz's sign and axis say little."]}, "run_times": {"this_property": ["r²SCAN single point with electric field gradients (8 atoms, 3,000 k-points): 83 s on 4 vCPUs (Intel Xeon).", "r²SCAN single point with electric field gradients on a coarser k-mesh as a check (8 atoms, 1,440 k-points): 50 s on 4 vCPUs (Intel Xeon).", "r²SCAN single point (8 atoms, 825 k-points): 49 s on 4 vCPUs (AMD EPYC).", "Together these used 12 vCPU-minutes."]}}